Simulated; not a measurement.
{"series": "Selective deposition: TiBr₄ [titanium tetrabromide], after SiMe₃(NMe₂) [(dimethylamino)trimethylsilane], on two surfaces. The first is each member in turn, and the second is amorphous SiO₂ with 4.1 OH per nm²", "what_changes": "the first surface", "about": "These values are gathered from the members' own records, and the series may have further members that aren't given here. A pair of members is compared in the methods that have both. The methods disagree on it if two put it in opposite orders, each by more than any stated margin, and it's otherwise too close to tell if one is within that margin. Signs are counted likewise. A percentage is null where the mean size is within the margin. Agreement between methods doesn't show that they're right.", "quantities": [{"quantity": "the inhibitor's binding energy on the first clean surface less that on the second, in eV, which is negative where the first binds it more strongly", "methods_and_checks": ["Plane-wave PAW DFT, on periodic slabs. Learned potentials quenched any glass and proposed the poses and paths, and r²SCAN+rVV10 refined the lowest, so it gives the structures, bond lengths and charges. The other functionals' energies are single points on those structures, with hybrids only where the slab has a gap. A lower pose or path may exist, and only a few sorts of first reaction were searched. This method's transition states missed our check against measurements: r²SCAN+rVV10 put 18 of 19, mostly of small molecules on silicon and metals, lower against the gas than experiments do, and was off by 0.38 eV on average (76% of their mean size, or 3.7 decades in a rate at 250 °C), and rev-vdW-DF2 by 0.30 eV (59%). A second check judged r²SCAN+rVV10's mean errors by pass marks that we fixed beforehand. Its measurements are mostly of small molecules, and its desorptions mostly of weakly bound ones, near 200 K. The 55 free-energy barriers to desorption from metals were 22% off, mostly too high, which passes, but is no better than guessing one value for all (rev-vdW-DF2 was 30% off, mostly too low, and misses). Without Au and Ag r²SCAN+rVV10's error is 32%, which would miss. The 31 on bare oxides and graphite were 18% off, which passes (rev-vdW-DF2 was 29% off, and misses). The 20 prefactors of desorption were 1.5 decades off, mostly too high, which only just passes, but is no better than guessing one value for all. The 16 free-energy barriers to a first reaction on metals were 26% off, mostly too low, which misses (rev-vdW-DF2 was 26% off, mostly too low, and misses). The 14 free-energy barriers to a layer's decomposition on metals were 51% off, mostly too high, which misses, and is no better than guessing one value for all (rev-vdW-DF2 was 50% off, and misses). The worst was four times too high, in a perfect layer that left its fragments no free site, and 3 more layers gave no value. The 10 chances that a precursor reacts at a collision were 4.2 decades off, too high in 8, which misses, and is no better than guessing one value for all (rev-vdW-DF2 was 4.0 decades off, too high in 8, and misses). About half of those references are our estimates from the dose that saturates a face, whereas the calculation is for its best site. The 12 chances that H₂ or CH₄ reacts at a collision with a metal were 1.6 decades off, too high in 12, which passes (rev-vdW-DF2 was 1.0 decades off, too high in 10, and passes). The 43 full layers' densities were 27% off, which misses. On metals the outcome was right for 42 of 43 molecules that react on heating, and 18 of 27 that leave whole, which misses. Another 5 of its slowest cases hadn't ended. No rate was checked for a precursor of Mo, Ru or Hf, on a native oxide, or for any precursor on a layer. These are calculated steps on ideal slabs, and no forecast of whether or where a film grows, even where the methods agree. A rule that we built on such steps called 22 of 50 published cases of selective deposition rightly (44%), where always saying “no selectivity” gets 25."], "members": [{"member": "Si(100)-(2×1), with one H on each dimer atom", "note": "Our H-terminated Si(100) is taken to keep all its H, but a dimer's loss of H₂ costs only 2.2 eV on average in r²SCAN+rVV10. So a hot face has some bare dimers, whose reactions are left out, and can outweigh those that are given.", "r²SCAN+rVV10": 0.64, "rev-vdW-DF2": 0.61, "optB88-vdW": 0.69, "HSE06-D3(BJ)": 0.63, "ωB97M-V": 0.53}, {"member": "bare Cu(111)", "r²SCAN+rVV10": 0.15, "rev-vdW-DF2": 0.4, "optB88-vdW": 0.49}, {"member": "bare Ru(0001)", "r²SCAN+rVV10": -0.37, "rev-vdW-DF2": -0.04, "optB88-vdW": 0.14}, {"member": "bare TiN(100)", "r²SCAN+rVV10": -0.13, "rev-vdW-DF2": 0.08, "optB88-vdW": 0.14}], "agreement": {"margin": 0.05, "all methods": {"on_each_member's_sign": {"agree": 2, "disagree": 2}, "on_each_pair's_order": {"agree": 5, "disagree": 0, "too_close_to_tell": 1}}, "rev-vdW-DF2 against r²SCAN+rVV10": {"on_each_member's_sign": {"agree": 2, "disagree": 1, "too_close_to_tell": 1}, "on_each_pair's_order": {"agree": 6, "disagree": 0}, "mean_difference": 0.19, "mean_absolute_difference_as_percent_of_the_mean_size": 63.6, "mean_absolute_difference_in_changes_between_members_as_percent_of_their_mean_size": 33.8}, "optB88-vdW against r²SCAN+rVV10": {"on_each_member's_sign": {"agree": 2, "disagree": 2}, "on_each_pair's_order": {"agree": 5, "disagree": 0, "too_close_to_tell": 1}, "mean_difference": 0.292, "mean_absolute_difference_as_percent_of_the_mean_size": 90.7, "mean_absolute_difference_in_changes_between_members_as_percent_of_their_mean_size": 43.8}}}]}